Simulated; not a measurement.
{"formula": "BrF4·2HF", "space_group": "Pc", "property": "band gap", "method": {"name": "HSE06, without phonons or spin–orbit coupling", "program": "dft"}, "notes": ["Whether the gap is direct is judged in the zone of the magnetic cell, which is twice as large as the crystal's primitive cell and folds its bands.", "The remaining notes are on the crystal's structure and ground state.", "r²SCAN+rVV10 can choose the wrong magnetic order, or give one to a crystal that really has none."], "structure": {"cell": {"a": 4.225, "b": 4.133, "c": 12.975, "beta": 98.52}, "sites": [["H", "2a", 0, 0.1216, 0], ["H", "2a", 0.0739, 0.3757, 0.5038], ["Br", "2a", 0.496, 0.2931, 0.2439], ["F", "2a", 0.1963, 0.4249, 0.0148], ["F", "2a", 0.2607, 0.1312, 0.3383], ["F", "2a", 0.3911, 0.066, 0.6635], ["F", "2a", 0.6855, 0.4248, 0.8414], ["F", "2a", 0.8189, 0.3732, 0.168], ["F", "2a", 0.879, 0.0777, 0.4908]], "relaxed_in": "r²SCAN+rVV10", "starting_structure": "a calculated one from the Alexandria database"}, "values": {"band_gap_eV": 2.55, "gap_type": "indirect", "least_direct_gap_eV": 2.68, "sizes_of_the_largest_moments_within_atomic_spheres_μB": {"Br": 0.2, "F": 0.13}}, "ground_state": {"method": "r²SCAN+rVV10", "program": "dft", "energy_above_hull_meV_per_atom": 69, "band_gap_eV": 1.29, "magnetic_order": "antiferromagnetic"}, "notes_on_the_results": {"notes": ["The remaining notes are on the crystal's structure and ground state.", "The crystal's relaxation began in space group P2_1/c with 18 atoms in the primitive cell, and didn't keep that symmetry.", "Against the structure on which the magnetic orders were first compared, the lowest one's relaxation shifts atoms by up to 0.25 Å."]}, "run_times": {"this_property": ["HSE06 single point with band energies (36 atoms, 20 k-points, bands at 7 k-points, spin-polarised): 2.0 min on 16 vCPUs (Intel Xeon)."]}}